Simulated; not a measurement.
{"formula": "Sr2LaTe3", "space_group": "P-3m1", "property": "electric field gradients and quadrupole couplings", "method": {"name": "r²SCAN+rVV10", "program": "dft", "known_error": "In our tests on 74 crystals, 83 quadrupole couplings of various elements lay typically 10% from the measured ones, and within 25% four times in five, though small ones can be far off."}, "notes": ["The gradients are for atoms at rest. Vzz is the tensor's principal value of largest size. A coupling is the size of eQVzz/h, for the isotope's tabulated quadrupole moment Q (Stone, IAEA, INDC(NDS)-0833, 2021). A site's number counts its element's sites in the structure's order.", "Spin–orbit coupling is left out, which can move the gradients at and beside Te. In our tests it moved some heavy elements' by next to nothing, and Bi's in Bi₂Se₃ by over half."], "caution": "Some of these results are doubtful; see the notes after them.", "structure": {"cell": {"a": 4.627, "c": 11.525}, "sites": [["Sr", "2d", "1/3", "2/3", 0.3324], ["La", "1a", 0, 0, 0], ["Te", "1b", 0, 0, 0.5], ["Te", "2d", "1/3", "2/3", 0.8367]], "relaxed_in": "r²SCAN+rVV10", "starting_structure": "a calculated one from the Open Quantum Materials Database"}, "values": {"sites": {"Sr": {"Vzz_1e21_V_per_m2": -0.28, "asymmetry": 0.0, "isotope": "87Sr", "quadrupole_coupling_size_MHz": 2.09, "highest_NQR_line_MHz": 0.348}, "La": {"Vzz_1e21_V_per_m2": -0.22, "asymmetry": 0.0, "Vzz_axis": "along c", "isotope": "139La", "quadrupole_coupling_size_MHz": 1.1, "highest_NQR_line_MHz": 0.235}, "Te1": {"Vzz_1e21_V_per_m2": 2.4, "asymmetry": 0.0}, "Te2": {"Vzz_1e21_V_per_m2": -0.67, "asymmetry": 0.0}}}, "ground_state": {"method": "r²SCAN+rVV10", "program": "dft", "energy_above_hull_meV_per_atom": 30, "magnetic_order": "none"}, "notes_on_the_results": {"notes": ["At Sr, Te1 and Te2, a coarser mesh of k-points may change the gradient by up to a quarter, or by 0.04 × 10²¹ V/m² where it is small."]}, "run_times": {"this_property": ["r²SCAN+rVV10 single point with electric field gradients, 2 runs (6 atoms): 16 s (1,125 k-points) and 19 s (1,944 k-points) on 16 vCPUs (Intel Xeon)."]}}